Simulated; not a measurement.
{"formula": "Sr8Rh3TiO16", "space_group": "I-42m", "property": "relaxed structure and formation energy", "method": {"name": "r²SCAN", "program": "dft", "known_error": "On oxides and halides in our tests, it missed measured formation enthalpies by 0.07 eV per atom and volumes by 1% on average. Its competing phases and elements may have used any of our builds. Put on one zero, their energies agreed within 0.13 meV per atom in nine of ten, but about one magnetic run in fifty ended in another state."}, "notes": ["A learned potential took the relaxation's first steps, and DFT finished it. No distortion of lower symmetry was looked for, except any that an order of spins or orbitals brings, so the crystal may be unstable against one.", "The hull is built from a list of measured and predicted phases of these elements, in the same method. Most of those were relaxed by a learned potential and then loosely by DFT, which in a few left the potential's cell as it was.", "In our tests the cohesive energies of 22 transition metals missed by 0.4 eV per atom on average, and a compound carries its elements' errors in proportion.", "The states at the Fermi level are averaged over about 0.1 eV.", "A label such as Sr1 counts that element's sites, in the structure's order.", "The formation energy is relative to fcc Sr (ferromagnetic in r²SCAN, unlike the real metal; the moments lower that metal by about 8 meV per Sr atom), fcc Rh, ω-Ti (lower in r²SCAN than its usual form) and O₂ molecules.", "Our list of phases has no other structure of this formula, so none was compared.", "Without a U, r²SCAN can turn an insulating oxide or halide with moments into a metal.", "The calculation leaves out spin–orbit coupling, which is strong on Rh, and can change or remove the moments, and with them the order and any gap.", "r²SCAN can give a metal moments that are too large, or that the real one lacks, and can choose the wrong order."], "caution": "Some of these results are doubtful; see the notes after them.", "structure": {"cell": {"a": 5.485, "c": 25.431}, "sites": [["Sr", "4e", 0, 0, 0.1761], ["Sr", "4e", 0, 0, 0.3243], ["Sr", "8h", 0, 0.5, 0.072], ["Rh", "2a", 0, 0, 0], ["Rh", "4d", 0, 0.5, 0.25], ["Ti", "2b", 0, 0, 0.5], ["O", "4e", 0, 0, 0.0792], ["O", "4e", 0, 0, 0.4215], ["O", "8h", 0, 0.5, 0.1691], ["O", "8i", 0.2057, 0.2057, 0.25], ["O", "8i", 0.2475, 0.2475, 0.5]], "relaxed_in": "r²SCAN", "before_relaxation": {"source": "a guess, made by putting other elements into another crystal's structure, and relaxing or resizing it with learned potentials", "space_group": "I-42m", "cell": {"a": 5.462, "c": 25.607}, "sites": [["Sr", "4e", 0, 0, 0.1749], ["Sr", "4e", 0, 0, 0.3253], ["Sr", "8h", 0, 0.5, 0.0713], ["Rh", "2a", 0, 0, 0], ["Rh", "4d", 0, 0.5, 0.25], ["Ti", "2b", 0, 0, 0.5], ["O", "4e", 0, 0, 0.0798], ["O", "4e", 0, 0, 0.4211], ["O", "8h", 0, 0.5, 0.1697], ["O", "8i", 0.2025, 0.2025, 0.2501], ["O", "8i", 0.247, 0.247, 0.5]]}}, "values": {"formation_energy_eV_per_atom": -2.502, "energy_above_hull_meV_per_atom": 0, "cohesive_energy_eV_per_atom": 5.39, "band_gap_eV": 0.0, "states_at_fermi_level_per_eV_per_atom": 0.32, "unenhanced_sommerfeld_coefficient_mJ_per_K2_per_mol_of_atoms": 0.76, "density_g_per_cm3": 5.7, "volume_Å3_per_atom": 13.66, "magnetic_order": "ferromagnetic", "kind_of_order_is_decided_in_this_method": false, "net_moment_μB_per_formula_unit": 3.0, "dimensions_of_bonding": 3, "is_polar": false, "nearest_neighbours_Å": {"Ti–O": 1.92, "Rh–O": 1.96, "Sr–O": 2.46}, "neighbours": {"Sr1, Sr2 and Sr3": "9 O at 2.46 to 2.96 Å", "Rh1 and Rh2": "6 O at 1.96 to 2.06 Å [RhO₆ octahedron]", "Ti": "6 O (4 at 1.92 and 2 at 2.00 Å) [TiO₆ octahedron]", "O1 and O3": "1 Rh at 2.01 to 2.06 Å and 5 Sr at 2.46 to 2.75 Å", "O2": "1 Ti at 2.00 Å and 5 Sr (1 at 2.47 and 4 at 2.75 Å)", "O4": "2 Rh at 1.97 Å (160° apart) and 4 Sr (2 at 2.47 and 2 at 2.96 Å)", "O5": "1 Ti at 1.92 Å, 1 Rh at 1.96 Å (Ti–O–Rh 180°) and 4 Sr at 2.67 Å"}, "shortest_distances_of_other_pairs_Å": {"Sr–Rh": 3.3, "Sr–Ti": 3.3, "Sr–Sr": 3.66, "Rh–Rh": 3.88, "Rh–Ti": 3.88}, "lowest_mixture_of_other_formulas": [{"formula": "Sr2RhO4", "space_group": "I4_1/acd", "share_of_atoms": 0.75, "formation_energy_eV_per_atom": -2.217, "structure_is_from": "the Materials Project"}, {"formula": "Sr2TiO4", "space_group": "I4/mmm", "share_of_atoms": 0.25, "formation_energy_eV_per_atom": -3.346, "structure_is_from": "the Materials Project"}], "energy_above_that_mixture_meV_per_atom": -3}, "notes_on_the_results": {"notes": ["Through its 9 O, Sr1 shares faces with 5 Sr and 4 Rh, edges with 4 Sr, and corners with 8 Sr and 1 Rh. Through its 9 O, Sr2 shares faces with 5 Sr and 4 Rh, edges with 4 Sr, and corners with 8 Sr and 1 Ti. Through its 9 O, Sr3 shares faces with 5 Sr, 2 Rh and 2 Ti, edges with 4 Sr, and corners with 8 Sr and 1 Rh. Through its 6 O, Rh1 shares faces with 8 Sr, and corners with 2 Sr and 4 Ti. Through its 6 O, Rh2 shares faces with 8 Sr, and corners with 2 Sr and 4 Rh (Rh–O–Rh 160°). Through its 6 O, Ti shares faces with 8 Sr, and corners with 2 Sr and 4 Rh.", "The relaxed crystal is itself among the listed phases, one built by analogy with a form of Sr₈Rh₃RuO₁₆.", "The magnetic order is undecided, since the lowest states are too close to rank with confidence.", "A distortion to a lower symmetry strains the crystal by up to 0.3% and shifts atoms by up to 0.02 Å, which is averaged out in the structure that is given. Before that averaging, Rh1 has 6 O (2 at 1.94, 2 at 1.98 and 2 at 2.01 Å)."]}, "run_times": {"relaxation_and_ground_state": ["The learned potential PET-MAD, first guess at the structure, which DFT may not use (28 atoms): 12 s on 4 vCPUs (AMD EPYC).", "r²SCAN single point, 2 runs (28 atoms): 20 s (72 k-points, light settings) and 29 s (25 k-points, spin-polarised) on 4 vCPUs (AMD EPYC).", "r²SCAN single point, 30 runs (spin-polarised): from 17 s (28 atoms, 72 k-points, light settings) to 14 min (112 atoms, 64 k-points) on 16 vCPUs (AMD EPYC), summing to 41 min.", "r²SCAN relaxation, 9 runs (spin-polarised): from 33 s (28 atoms, 100 k-points, 4 steps) to 12 min (112 atoms, 30 k-points, 8 steps) on 16 vCPUs (AMD EPYC), summing to 35 min.", "r²SCAN single point, 2 runs (28 atoms, 72 k-points, spin-polarised, light settings): 70 s to 4.3 min each on 16 vCPUs (AMD EPYC).", "r²SCAN single point with band energies, 2 runs (28 atoms, 243 k-points, spin-polarised): 67 s (bands at 9 k-points) and 82 s (bands at 110 k-points) on 16 vCPUs (AMD EPYC).", "Together these used 22 vCPU-hours."]}}